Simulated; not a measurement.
{"formula": "SnF4", "space_group": "Ccce", "property": "Mössbauer parameters", "of": {"nucleus": "119Sn"}, "method": {"name": "r²SCAN+rVV10", "program": "dft", "known_error": "In our tests its isomer shifts missed 27 measured ones by 0.12 mm/s on average, and its splittings were typically a quarter off, and too large for tin(II)."}, "notes": ["The parameters are for atoms at rest. Velocities are for the γ ray of 23.87 keV. The splitting has the sign of eQVzz, for the excited level's tabulated quadrupole moment Q of −132 mb (Stone, IAEA, INDC(NDS)-0833, 2021).", "The isomer shift is against CaSnO₃ or SnO₂, from the density at the nucleus by a straight line that is fitted to the measured shifts of 27 sites. How well it ranks similar crystals hasn't been tested.", "Spin–orbit coupling is left out, which can move the gradients at and beside Sn. In our tests it moved some heavy elements' by next to nothing, and Bi's in Bi₂Se₃ by over half.", "The remaining notes are on the crystal's structure and ground state.", "The gap of a halide in r²SCAN+rVV10 is typically 25 to 35% too narrow, by our tests."], "structure": {"origin_choice": 2, "cell": {"a": 4.89, "b": 9.775, "c": 4.853}, "sites": [["Sn", "4a", 0, 0.25, 0.25], ["F", "16i", 0.183, 0.1378, 0.5613]], "relaxed_in": "r²SCAN+rVV10", "starting_structure": "a calculated one from the Open Quantum Materials Database"}, "values": {"sites": {"Sn": {"isomer_shift_mm_per_s": -0.38, "quadrupole_splitting_mm_per_s": -0.62, "Vzz_1e21_V_per_m2": 7.34, "asymmetry": 0.39, "Vzz_axis": "along b"}}}, "ground_state": {"method": "r²SCAN+rVV10", "program": "dft", "energy_above_hull_meV_per_atom": 54, "magnetic_order": "none"}, "notes_on_the_results": {"notes": ["By Löwdin's projections, Sn's valence shell holds 0.73 s and 1.23 p electrons, of which the p orbital along the axis of Vzz holds 0.38 electrons, and the two across it 0.42 each on average. These counts move charge from anions to cations, so they compare only between sites with like neighbours, and to about 0.03 electron. In our tests an imbalance of under 0.2 electron followed the gradient poorly. In a few test crystals an s electron was worth about +3.6 mm/s of shift, and a p electron −0.4.", "The remaining notes are on the crystal's structure and ground state.", "The crystal's relaxation began in space group P2/c with 10 atoms in the primitive cell, and ended within 0.03 Å of the higher symmetry of space group Ccce.", "The crystal lies 54 meV per atom above another structure of this formula, a measured one (COD 1528582) in space group I4/mmm."]}, "run_times": {"this_property": ["r²SCAN+rVV10 single point with electric field gradients (10 atoms, 336 k-points): 8 s on 4 vCPUs (AMD EPYC).", "r²SCAN+rVV10 single point (10 atoms, 336 k-points): 28 s on 4 vCPUs (Intel Xeon).", "Together these used 2.4 vCPU-minutes."]}}